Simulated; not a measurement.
{"formula": "Sr2CaP2", "space_group": "Ibam", "property": "self-trapping of a carrier as a small polaron", "of": {"carrier": "hole"}, "method": {"name": "r²SCAN+rVV10 supercell at one k-point, searched from several distortions in PBEsol, with the carrier's self-interaction avoided by taking its energy from an orbital of the distorted, neutral cell and its forces from a run with a twentieth of it, and corrected for the cell's size", "program": "VASP 6.6.1, with our DFT code for the permittivities, and pydefect 0.10.1 for the correction", "known_error": "In 34 cases in oxides and halides, of which only three were free holes, it agreed with measurement on whether a carrier traps itself."}, "notes": ["A starting distortion around a single atom was calculated for P, and for no other element.", "The remaining notes are on the crystal's structure and ground state.", "The gap in r²SCAN+rVV10 is typically 20 to 30% too narrow, by our tests."], "structure": {"cell": {"a": 7.665, "b": 11.888, "c": 6.544}, "sites": [["Sr", "8j", 0.1401, 0.3535, 0], ["Ca", "4a", 0, 0, 0.25], ["P", "8j", 0.2471, 0.1105, 0]], "relaxed_in": "r²SCAN+rVV10", "starting_structure": "a calculated one from the Alexandria database"}, "values": {"trapping_energy_eV": 0.0}, "ground_state": {"method": "r²SCAN+rVV10", "program": "our DFT code", "energy_above_hull_meV_per_atom": 49, "magnetic_order": "none"}, "notes_on_the_results": {"notes": ["The supercell has 50 atoms, and its images lie 11.9 Å apart. In that cell, at one mean-value k-point, away from Γ, VASP relaxed one starting distortion with PBEsol, and then with r²SCAN+rVV10 the lowest that stayed localised. In r²SCAN+rVV10, at that k-point, the undistorted cell's highest filled orbital is 82% on P and 13% on Sr, counting only what lies within spheres about the atoms.", "No self-trapped hole was found. Held on a pair of P that were 4.20 Å apart, it costs 0.20 eV more than a free hole at the valence-band top, and is on the verge of spreading out. So the trapping energy is given as 0. A large polaron, wider than the cell, isn't ruled out."]}, "run_times": {"this_property": ["Our DFT code, r²SCAN single point, 2 runs (10 atoms): 6 s (32 k-points) and 10 s (144 k-points) on 4 vCPUs (AMD EPYC).", "Our DFT code, r²SCAN single point with band energies, 2 runs (10 atoms, 32 k-points): 7 s (bands at 4 k-points) and 14 s (bands at 63 k-points) on 4 vCPUs (AMD EPYC).", "Our DFT code, r²SCAN DFPT Γ-point phonons, permittivity and Born charges with their ground state (10 atoms, 48 k-points, further k-points of its own for the field's response): 56 s on 16 vCPUs (AMD EPYC).", "Our DFT code, r²SCAN DFPT Γ-point phonons with their ground state (10 atoms, 240 k-points): 97 s on 16 vCPUs (Intel Xeon).", "pydefect, finite-size charge corrections, 2 runs: 2 s each on 4 vCPUs."]}}